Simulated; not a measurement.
{"formula": "Hg3HfTe2F6", "space_group": "P-3m1", "property": "Bader charges", "method": {"name": "r²SCAN+rVV10, with Bader's analysis of the density", "program": "our DFT code", "known_error": "In our tests on over 100 crystals, our DFT code's and VASP's mean charges of an element differed by 0.01 e in the median, and by about 0.3 e at most, in perchlorates, where our DFT code's match a calculation with all the electrons."}, "notes": ["A Bader charge is not an oxidation state: in a salt it's usually smaller, and in an alloy it also counts how the atoms share the space.", "Our own script averages the atoms' charges, and gives any maximum of the density on a bond between two like atoms of a non-metal or metalloid to those atoms.", "The values leave out spin–orbit coupling.", "The remaining notes are on the crystal's structure and ground state.", "The gap of a halide in r²SCAN+rVV10 is typically 25 to 35% too narrow, by our tests."], "caution": "The crystal's structure or ground state is in some doubt; see the notes after the results.", "values": {"mean_charges_e": {"Hg": 0.4, "Hf": 2.9, "Te": 0.3, "F": -0.78}, "mean_basin_volumes_Å3": {"Hg": 28.6, "Hf": 9.8, "Te": 32.6, "F": 15.8}}, "structure": {"cell": {"a": 7.949, "c": 4.666}, "sites": [["Hg", "3e", 0.5, 0, 0], ["Hf", "1b", 0, 0, 0.5], ["Te", "2d", "1/3", "2/3", 0.2883], ["F", "6i", 0.121, 0.879, 0.2619]], "relaxed_in": "r²SCAN+rVV10", "starting_structure": "a calculated one, made by putting other elements into a structure from the Materials Project or the Crystallography Open Database and relaxing it with the learned potential PET-OMat"}, "ground_state": {"method": "r²SCAN+rVV10", "program": "our DFT code", "energy_above_hull_meV_per_atom": 30, "magnetic_order": "none"}, "notes_on_the_results": {"notes": ["The remaining notes are on the crystal's structure and ground state.", "The crystal's relaxation moved far from the starting structure."]}, "run_times": {"this_property": ["Our DFT code, r²SCAN+rVV10 single point with Bader charges (12 atoms, 180 k-points): 61 s on 4 vCPUs (Intel Xeon)."]}}